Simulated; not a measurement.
{"formula": "Fe4Ir5Ga", "space_group": "P4/mmm", "property": "electric field gradients and quadrupole couplings", "method": {"name": "r²SCAN", "program": "dft", "known_error": "These runs use the DFT code's usual PAW data, as the ground state did."}, "notes": ["The gradients are for atoms at rest. Vzz is the tensor's principal value of largest size. A coupling is the size of eQVzz/h, for the isotope's tabulated quadrupole moment Q (Stone, IAEA, INDC(NDS)-0833, 2021). A site's number counts its element's sites in the structure's order.", "Spin–orbit coupling is left out, which can move the gradients at and beside Ir. In our tests it moved some heavy elements' by next to nothing, and Bi's in Bi₂Se₃ by over half.", "The gradients are those of the magnetic state, whose order, uneven filling of the orbitals or slight distortion can give a site a gradient or an asymmetry that the structure's symmetry forbids. Where it makes a site's atoms differ, the largest is given. An NQR line leaves out the hyperfine field of that order, which would split it.", "The remaining notes are on the crystal's structure and ground state.", "r²SCAN puts the magnetic metals Cr, Fe and Co too low in energy beside many of their compounds, so one that has been made can seem unstable, most of all where that element is among its competing phases.", "r²SCAN can give a metal moments that are too large, or that the real one lacks, and can choose the wrong order."], "caution": "Some of these results are doubtful; see the notes after them.", "values": {"sites": {"Fe1": {"Vzz_1e21_V_per_m2": -0.11, "asymmetry": 0.0}, "Fe2": {"Vzz_1e21_V_per_m2": 1.06, "asymmetry": 0.0}, "Ir1": {"Vzz_1e21_V_per_m2": -0.5, "asymmetry": 0.0, "Vzz_axis": "along c", "isotope": "191Ir", "quadrupole_coupling_size_MHz": 9.83, "highest_NQR_line_MHz": 4.91}, "Ir2": {"Vzz_1e21_V_per_m2": -0.59, "asymmetry": 0.0, "Vzz_axis": "along c", "isotope": "191Ir", "quadrupole_coupling_size_MHz": 11.7, "highest_NQR_line_MHz": 5.85}, "Ir3": {"Vzz_1e21_V_per_m2": -1.32, "asymmetry": 0.0, "Vzz_axis": "along c", "isotope": "191Ir", "quadrupole_coupling_size_MHz": 26.0, "highest_NQR_line_MHz": 13.0}, "Ga": {"Vzz_1e21_V_per_m2": -1.9, "asymmetry": 0.0, "isotope": "69Ga", "quadrupole_coupling_size_MHz": 7.87, "highest_NQR_line_MHz": 3.94}}}, "structure": {"cell": {"a": 2.998, "c": 14.997}, "sites": [["Fe", "2g", 0, 0, 0.0992], ["Fe", "2g", 0, 0, 0.2974], ["Ir", "1c", 0.5, 0.5, 0], ["Ir", "2h", 0.5, 0.5, 0.199], ["Ir", "2h", 0.5, 0.5, 0.4], ["Ga", "1b", 0, 0, 0.5]], "relaxed_in": "r²SCAN", "starting_structure": "a calculated one from the Alexandria database"}, "ground_state": {"method": "r²SCAN", "program": "dft", "energy_above_hull_meV_per_atom": 14, "magnetic_order": "antiferromagnetic"}, "notes_on_the_results": {"notes": ["By Löwdin's projections in the DFT code, Ir1's d orbitals hold 8.14 electrons, and dxy + dx²−y² − (dxz + dyz)/2 − dz² is 0.00, with z along the axis of Vzz; Ir2's d orbitals hold 8.14 electrons, and dxy + dx²−y² − (dxz + dyz)/2 − dz² is 0.00, with z along the axis of Vzz; Ir3's d orbitals hold 8.16 electrons, and dxy + dx²−y² − (dxz + dyz)/2 − dz² is −0.02, with z along the axis of Vzz. These counts move charge from anions to cations, so they compare only between sites with like neighbours, and to about 0.03 electron. A positive imbalance makes Vzz more positive, but uneven p orbitals, which aren't counted, often outweigh it.", "The gradient at Ir1, Ir2 and Ir3 is less sure than the known error says.", "At Fe1, Fe2 and Ga, a coarser mesh of k-points may change the gradient by up to a quarter, or by 0.04 × 10²¹ V/m² where it is small.", "The remaining notes are on the crystal's structure and ground state.", "The crystal's relaxation moved far from the starting structure."]}, "run_times": {"this_property": ["r²SCAN single point with electric field gradients (20 atoms, 675 k-points, spin-polarised): 6.8 min on 16 vCPUs (Intel Xeon).", "r²SCAN single point with electric field gradients on a coarser k-mesh as a check (20 atoms, 324 k-points, spin-polarised): 6.1 min on 4 vCPUs (Intel Xeon).", "r²SCAN single point (20 atoms, 324 k-points, spin-polarised): 30 s on 16 vCPUs (AMD EPYC).", "Together these used 2.4 vCPU-hours."]}}